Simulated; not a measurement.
{"formula": "MgAg", "space_group": "Pm-3m", "property": "orbital make-up of the electronic states", "method": {"name": "r²SCAN, with Löwdin's projections of the states", "program": "our DFT code", "known_error": "In our tests on 61 crystals, our DFT code and VASP agreed within 0.05 eV on a centre and 1 point on a share nine times in ten, but another choice of orbitals often changes a share by 10 to 60% of itself, and typically moves a centre by 0.1 eV, or by 0.3 for an early metal's d and 0.7 for a metal's p."}, "notes": ["Our DFT code projects the states on free atoms' orbitals, made orthogonal by Löwdin's method, and our own script averages over energy, so counts and shares are approximate.", "A shell's centre is the mean energy of the middle 80% of its filled states, over all its element's atoms, and its marks are the means around their 10% and 90% points. Its count includes its share of the bonds, so a formally empty shell has one too.", "Energies are from the Fermi level, and states are counted down to −12 eV. A shell may have gaps between its marks, so its centre is a mean and needn't be a level. Weight in a distant band can pull a mark far out, and the centre too.", "Densities of states are of both spins, and are converged to about 5%, except beside narrow peaks and in dips. Those at the Fermi level are averaged over about 0.1 eV, so beside a steep edge they take in its tail."], "caution": "Some of these results are doubtful; see the notes after them.", "values": {"filled_shells": {"Ag 4d": {"electrons_per_atom": 9.9, "centre_eV": -5.37, "lower_mark_eV": -6.0, "upper_mark_eV": -4.7}}, "states_at_the_fermi_level_per_eV_per_atom": 0.27, "mean_states_per_eV_per_atom_in_ranges_from_the_fermi_level": {"−1.5 to 0 eV": 0.31, "−0.3 to 0 eV": 0.28, "0 to 0.3 eV": 0.27, "0 to 1.5 eV": 0.24}, "shares_at_the_fermi_level_percent": {"Ag 4d": 5, "the rest": 95}, "states_at_the_fermi_level_per_eV_per_atom_of_its_element": {"Ag 4d": 0.025}}, "structure": {"cell": {"a": 3.304}, "sites": [["Mg", "1a", 0, 0, 0], ["Ag", "1b", 0.5, 0.5, 0.5]], "relaxed_in": "r²SCAN", "starting_structure": "a measured one from the Crystallography Open Database"}, "ground_state": {"method": "r²SCAN", "program": "our DFT code", "energy_above_hull_meV_per_atom": 0, "magnetic_order": "none"}, "notes_on_the_results": {"notes": ["Within 1.5 eV of the Fermi level the density of states, per eV and atom and averaged over about 0.1 eV, is highest (0.33) at −1.00 eV. Within 1.5 eV of the Fermi level it is lowest (0.23) at +1.35 eV.", "The rest of the states lies in shells that aren't named, such as most elements' outer s, or in no orbital, as between the atoms. At the Fermi level it is so large that the named shells are a poor description. Most metals' empty p shells aren't projected on, so their neighbours' counts and shares take in part of that weight."]}, "run_times": {"this_property": ["Our DFT code, r²SCAN single point with density of states (2 atoms, 11×11×11 k-mesh, 20×20×20 k-mesh for the density of states): 3 s on 4 vCPUs (AMD EPYC)."]}}